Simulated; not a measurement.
{"step": "SiH2Cl2* → SiH2Cl* + Cl*", "covered_by": "I*, 10 in the cell, or 6.5 a nm²", "face": "TaSi₂(10-12)", "about": "Part of a network of reactions for the thermal atomic layer deposition of TaSi2 on itself. The slab was cut from the crystal at rev-vdW-DF2's lattice (a = 4.800, c = 6.586 Å), and is 7.6 Å thick, with its lowest 52% of atoms held and Si outermost. In rev-vdW-DF2 it had the lowest surface energy of 24 endings of 6 low-index faces that aren't polar, each in its smallest cell, at chemical potentials midway between those of the film's equilibria with its two neighbouring solids. In rev-vdW-DF2's tests of this slab with Cl, CO and an adatom, a finer k-mesh than the energies' moved an energy of adsorption by up to 0.009 eV (0.6%), a wider cell (where the site was the same) by 0.01 eV (0.7%), and more held layers by 0.06 eV (3.8%), where the percentages are of those energies' mean size.", "method": "Plane-wave PAW DFT in our DFT code. rev-vdW-DF2 made the structures and vibrations, from starts that learned potentials proposed, and r²SCAN+rVV10, optB88-vdW and RPBE are single points on those structures. optB88-vdW is close kin to rev-vdW-DF2, so their agreement shows little. RPBE has no dispersion, so it binds large fragments too weakly, to the slab and to each other. A star marks what is adsorbed. Energies are electronic, with no zero-point energy unless they say so. PET-MAD ran with D3 dispersion. The slab is Ta27Si60, with its lowest 45 atoms held, in a cell of 1.53 nm² by 27.5 Å, with a dipole correction. Its k-mesh is 2×2 shifted for structures and 3×3 shifted for energies, which are extrapolated from a Gaussian smearing of 0.2 eV. Each energy had a search for lower electronic states. rev-vdW-DF2's also tested for a magnet, and the other methods have spin only where it found one. In a bond or a structure the slab's atoms are marked (s) and the layer's (l), and z is from the slab's highest atom under the layer alone. Atoms count as bonded within 1.22 times the sum of their covalent radii plus 0.1 Å, and hollows of different stacking aren't told apart. Wavenumbers are with the slab held still, so by the reduced mass the stretch of a bond to one of its atoms is too low, by up to about half where that atom is much the lighter. The layer is held still too, so the stretch of a heavy atom's bond to one of its light atoms can be several times too low. The layer's copies are spectators, and whatever the equation names is added to them. Every structure has that same count, which stay whole on the slab but are arranged anew, and its energy is taken against the layer alone, as its own search arranged it, which needn't be the lowest way. What is added can squeeze the spectators into the rest of a small cell, which can cost more than on a wide face at this coverage. Only a metal atom that is added, bare or in a complex, may bond to spectators, and not if one of its ligands is their like. Any other bond to one counts as another species, and so as another step. Whether such a layer would form, or last at a process's temperature, isn't tested here. Each reactant and product is at its lowest found, in a cell of its own with the whole layer. But SiH2Cl2* was sought by landing the free molecule, so a lower form may lie behind a barrier. A path may pass through such a form, and the values still count from the given one.", "the_layer_alone_in_rev-vdW-DF2": {"copies_by_their_bonds": {"I to 1 Si and 1 Ta": 5, "I to 1 Si": 4, "I to 1 Ta": 1}, "it_rebuilds_the_face": "It moves atoms of the slab by up to about 0.8 Å."}, "search": "The learned potential PET-MAD began 36 scans and 80 guesses with the bonds half made, tried tops in 144 further arrangements of the spectators, and refined the lowest. DFT tried 2 of its lowest paths, and a lower one may exist. Moves between sites, of the spectators too, are taken to be faster than the step.", "known_errors": ["Against 15 barriers of small molecules on Ru, Rh, Ir and NiAl, derived from measurements (three are those of functionals that match molecular beams, one of them RPBE), the mean absolute error was 0.41 eV (46% of the mean size) in rev-vdW-DF2, 0.50 (55%) in r²SCAN+rVV10, 0.35 (39%) in optB88-vdW and 0.16 (18%) in RPBE. On average rev-vdW-DF2 put the 7 from the gas 0.56 eV (77%) too low, the 5 splittings on the surface 0.29 eV (31%) too low and the 3 recombinations 0.28 eV (22%) too high. In rev-vdW-DF2, 29 differences between them of over 0.2 eV (0.87 on average) were 58% off, and 86% had the right sign. So rev-vdW-DF2 missed our pass mark (0.2 eV and 25%, with differences under 50% off and 85% right in sign). RPBE met it. Trends between faces are barely tested. No measured case had a halogen, a precursor or a large ligand, or was on Mo or a silicide.", "That check is of clean faces. Among spectators only two values were checked, water's binding among O on Ru and CO's barrier to burning among O on Rh (with 0.44 of a layer, against the measured 0.5), and the mean absolute error was 0.18 eV (20% of the mean size) in rev-vdW-DF2, 0.33 (37%) in r²SCAN+rVV10, 0.18 (21%) in optB88-vdW and 0.27 (30%) in RPBE. These are too few for a pass.", "A lower arrangement may exist. A fragment that is no step's reactant has seldom had such a start.", "Of 161 random states and tops on covered faces, a search twice as long from another seed found one lower by over 0.1 eV for 29 (18%), by 1.12 eV at most, and only a higher one for 25. It found one for 1 of the 2 that had none.", "In 14 random cases with no spin in the narrower cells, VASP's r²SCAN+rVV10 gave the saddles' heights over their two ends within 0.008 eV of this program's on average (1.0% of their mean size), and 0.04 eV at worst."], "outcome": "The top is a saddle that was converged on DFT's forces, with a negative curvature along its mode. DFT relaxations from its two sides gave the structures before and after it. Those could stop at 0.05 eV/Å, so either may be a shelf and no true minimum.", "top_above_the_reactants_eV": {"covered": {"rev-vdW-DF2": 1.96, "r²SCAN+rVV10": 2.25, "optB88-vdW": 2.09, "RPBE": 3.07, "range": "1.11 eV, 47% of their mean size (0.29 eV without RPBE)"}, "clean": {"rev-vdW-DF2": 0.25, "r²SCAN+rVV10": 0.23, "optB88-vdW": 0.29, "RPBE": 0.25}}, "top_above_the_free_molecule_eV": {"covered": {"rev-vdW-DF2": 1.61, "r²SCAN+rVV10": 1.84, "optB88-vdW": 1.68, "RPBE": 3.18, "range": "1.57 eV, 76% of their mean size (0.23 eV without RPBE)", "signs": "agree"}, "clean": {"rev-vdW-DF2": -0.63, "r²SCAN+rVV10": -0.68, "optB88-vdW": -0.44, "RPBE": 0.28}}, "top_above_the_products_eV": {"covered": {"rev-vdW-DF2": 0.7, "r²SCAN+rVV10": 0.87, "optB88-vdW": 0.66, "RPBE": 0.43, "range": "0.44 eV, 66% of their mean size (0.21 eV without RPBE)"}, "clean": {"rev-vdW-DF2": 0.89, "r²SCAN+rVV10": 0.98, "optB88-vdW": 0.86, "RPBE": 0.75}}, "reaction_energy_eV": {"covered": {"rev-vdW-DF2": 1.26, "r²SCAN+rVV10": 1.38, "optB88-vdW": 1.43, "RPBE": 2.65, "range": "1.39 eV, 83% of their mean size (0.17 eV without RPBE)", "signs": "agree"}, "clean": {"rev-vdW-DF2": -0.64, "r²SCAN+rVV10": -0.75, "optB88-vdW": -0.57, "RPBE": -0.5}}, "rise_of_the_top_from_the_clean_face_eV": {"rev-vdW-DF2": 2.24, "r²SCAN+rVV10": 2.51, "optB88-vdW": 2.12, "RPBE": 2.9, "range": "0.78 eV, 32% of their mean size (0.39 eV without RPBE)", "signs": "agree"}, "rates": {"about": "By transition-state theory, at kT/h over the highest in free energy of the top and the two sides, with no tunnelling, diffusion or count of equivalent paths. Where two fragments meet, a constant is per site, and is to be multiplied by both coverages. The adsorbate's atoms vibrate harmonically on a rigid slab, with imaginary modes and those under 50 cm⁻¹ raised to that, which understates the entropy of what is loosely bound. They leave out the layer's own vibrations and the entropy of its arrangements.", "°C": [200, 300, 400], "forward": {"rev-vdW-DF2_zero_point_change_to_the_top_eV": -0.03, "rev-vdW-DF2_prefactor_over_the_top_at_300_°C_per_s": "1.3e+11", "log10_rate_constant_per_s": {"rev-vdW-DF2": [-9.4, -5.8, -3.3], "r²SCAN+rVV10": [-12.5, -8.3, -5.4], "optB88-vdW": [-10.8, -7.0, -4.3], "RPBE": [-21.3, -15.6, -11.6], "range": [11.9, 9.8, 8.3], "range_without_RPBE": [3.1, 2.5, 2.1]}}, "backward": {"rev-vdW-DF2_zero_point_change_to_the_top_eV": -0.01, "rev-vdW-DF2_prefactor_over_the_top_at_300_°C_per_s": "1.0e+13", "log10_rate_constant_per_s": {"rev-vdW-DF2": [5.6, 6.9, 7.8], "r²SCAN+rVV10": [3.8, 5.4, 6.6], "optB88-vdW": [6.0, 7.3, 8.1], "RPBE": [8.5, 9.3, 9.9], "range": [4.7, 3.9, 3.3], "range_without_RPBE": [2.2, 1.9, 1.5]}}, "from_the_gas": {"about": "Of an ideal gas that is trapped at every collision, and then either leaves or takes this step, on 15 sites a nm². It assumes a free way to where the path begins, which may be a ready hole in the layer, so the real chance may be orders of magnitude lower.", "collisions_per_site_and_s_at_10_Pa": [8000.0, 7300.0, 6700.0], "log10_chance_per_collision_if_the_way_in_is_free": {"rev-vdW-DF2": [-21.9, -18.7, -16.5], "r²SCAN+rVV10": [-24.3, -20.8, -18.2], "optB88-vdW": [-22.6, -19.4, -17.0], "RPBE": [-38.6, -32.6, -28.3], "range": [16.7, 13.9, 11.8], "range_without_RPBE": [2.4, 2.1, 1.7]}}}, "in_rev-vdW-DF2": {"apart": {"SiH2Cl2*": "it lies clear of the slab", "Cl*": "Cl to 2 Si and 1 Ta", "SiH2Cl*": "Si to 1 Si and 1 Ta; H to 1 Ta"}, "along_the_path": {"before": {"eV_against_the_top_on_the_structures_mesh": -0.28, "parting_Cl1–Si2_Å": 2.12, "bonded": "Cl to 1 Ta"}, "top": {"eV_against_the_top_on_the_structures_mesh": 0.0, "parting_Cl1–Si2_Å": 2.28, "bonded": "Cl to 1 Ta; Si to 1 Si"}, "after": {"eV_against_the_top_on_the_structures_mesh": -0.12, "parting_Cl1–Si2_Å": 3.04, "bonded": "Cl to 1 Ta; Si to 1 Si"}}, "at_the_top": {"bonds_to_the_slab_Å": {"Cl1–Ta(s)": [2.62], "Si2–Si(s)": [2.6]}, "own_bonds_Å": {"Cl1–Si2": 2.28, "Si2–H3": 1.5, "Si2–H4": 1.48, "Si2–Cl5": 2.12}, "bader_charge_e": -0.31, "bader_charges_e": {"Cl1": -0.69, "Si2": 2.36, "H3": -0.62, "H4": -0.62, "Cl5": -0.74}, "work_function_eV": {"the_layer_alone": 4.92, "with_it": 5.21}, "wavenumbers_cm-1": "68i 58 67 111 132 178 236 258 416 455 718 779 821 2052 2185", "to_the_nearest_spectators_Å": ["H4–I(l) 2.84", "H3–I(l) 3.47", "Si2–I(l) 3.58"], "structure_Å": "Cl1 0.00 0.00 1.75; Si2 -1.60 -1.46 2.46; H3 -3.10 -1.55 2.57; H4 -0.92 -2.77 2.34; Cl5 -1.27 -0.86 4.46; Ta(s) 0.26 -0.32 -0.83; Si(s) -2.11 -1.52 -0.09; I(l) -0.39 -5.56 2.46; I(l) -6.01 -0.52 0.99; I(l) -3.56 1.52 2.15"}}, "notes": ["SiH2Cl2* is bound differently on the clean face (Si to 1 Si and 2 Ta; H to 1 Ta (×2)), so the two faces' values are of unlike states.", "In RPBE the reactant lies above the free molecule at this structure, so barriers and rates from that state mean little there."], "doubts": ["Some of these results are doubtful; see the notes after them."], "notes_on_the_results": {"doubts": ["SiH2Cl2*, with the layer, moves an atom of the slab by about 0.88 Å, so it doesn't simply lie on the face as that was cut.", "In rev-vdW-DF2 4 of 6 starts of SiH2Cl2* didn't stay as they were. The lowest of those bonded to a spectator, or changed or pushed off one, 0.04 eV below the given state, which may be short-lived.", "On PET-MAD 22 of 112 starts of SiH2Cl2* broke up, so it may split where it reaches the slab, as most of those starts put it in a ready hole in the layer. Its state is only the lowest that stayed whole.", "In rev-vdW-DF2 2 of 4 starts of SiH2Cl2* on the clean face didn't stay as they were. The lowest of those became SiHCl2* + H*, 0.06 eV above the given state, which may be short-lived.", "Cl*, with the layer, moves an atom of the slab by about 1.11 Å, so it doesn't simply lie on the face as that was cut.", "In rev-vdW-DF2 1 of 5 starts of SiH2Cl* didn't stay as they were. The lowest of those bonded to a spectator, or changed or pushed off one, 0.04 eV above the given state."]}, "run_times": ["a search for a fragment's layers with the learned potential PET-MAD (103 atoms): 1,424 s on 16 vCPUs (AMD EPYC).", "anneals by molecular dynamics, and relaxations with a learned potential, and not DFT (97 atoms): 120 s on one shared H100.", "relaxations with a learned potential, and not DFT (97 atoms): 1 s on one shared H100.", "rev-vdW-DF2 relaxation of a slab in our DFT code, 5 runs (97 atoms): 125 to 141 s each on 16 vCPUs (AMD EPYC, Intel Xeon).", "rev-vdW-DF2 single point on a slab in our DFT code, with a search for lower electronic states, 4 runs (97 to 102 atoms): 62 to 549 s each on 16 vCPUs (AMD EPYC).", "a search for a fragment's poses with the learned potential PET-MAD (92 atoms): 640 s on 16 vCPUs (AMD EPYC).", "a search for a step's saddles with the learned potential PET-MAD, 2 runs (92 to 102 atoms): 1,084 to 4,146 s each on 16 vCPUs (AMD EPYC).", "a search for a fragment's poses among spectators with the learned potential PET-MAD (102 atoms): 834 s on 16 vCPUs (AMD EPYC).", "rev-vdW-DF2 search for a saddle and its ends in our DFT code, with the learned potential PET-MAD choosing the steps, 2 runs (102 atoms): 4,771 to 4,838 s each on 16 vCPUs (AMD EPYC, Intel Xeon).", "r²SCAN+rVV10 single point on a slab in our DFT code, with a search for lower electronic states, 2 runs (97 to 102 atoms): 335 to 483 s each on 16 vCPUs (AMD EPYC, Intel Xeon).", "optB88-vdW single point on a slab in our DFT code, with a search for lower electronic states, 2 runs (97 to 102 atoms): 115 to 140 s each on 16 vCPUs (AMD EPYC, Intel Xeon).", "RPBE single point on a slab in our DFT code, with a search for lower electronic states, 2 runs (97 to 102 atoms): 93 to 94 s each on 16 vCPUs (AMD EPYC).", "rev-vdW-DF2 relaxation of a held top in our DFT code, with the learned potential PET-MAD choosing the steps (102 atoms): 95 s on 16 vCPUs (AMD EPYC).", "rev-vdW-DF2 force constants of an adsorbate by finite differences in our DFT code (102 atoms): 1,104 s on 16 vCPUs (Intel Xeon)."]}